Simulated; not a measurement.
{"formula": "HfB2", "space_group": "P6/mmm", "property": "the elastic constants, and the bulk, shear and Young's moduli", "method": {"name": "small strains, starting from the crystal as relaxed in PBEsol", "program": "our DFT code", "run_in": "PBEsol", "as_run": ["Our DFT code strained the relaxed crystal, in PBEsol."], "in_general": "The cell is strained slightly along each independent direction, its atoms are relaxed, and the elastic constants are read from the stresses, in the ground state's own method and magnetic order. The moduli are Hill's means for a dense polycrystal at 0 K. They say how a perfect crystal gives at first, and nothing of when it yields or breaks. Our DFT code, VASP or ABINIT gives the forces and stresses, and our own scripts fit the constants to them. Outside our DFT code they also relax the atoms, and they correct VASP's stress for its cutoff."}, "notes": ["Our DFT code strained the relaxed crystal, in PBEsol."], "structure": {"cell": {"a": 3.128, "c": 3.446}, "sites": [["Hf", "1a", 0, 0, 0], ["B", "2d", "1/3", "2/3", 0.5]], "relaxed_in": "PBEsol", "starting_structure": "a measured one from the Crystallography Open Database"}, "values": {"bulk_modulus_in_GPa": 262, "shear_modulus_in_GPa": 254, "Young's_modulus_in_GPa": 577}, "notes_on_the_results": {"notes": ["Elastic constants in GPa (atoms relaxed under strains of about 2%, x along a and y in the plane of a and b): C₁₁ = 621, C₁₂ = 67.7, C₁₃ = 130, C₃₃ = 469, C₄₄ = 276.", "A polycrystal, by Hill's mean: bulk modulus 262 GPa, shear modulus 254 GPa, Young's modulus 577 GPa, Poisson's ratio 0.13."]}, "run_times": {"this_calculation": ["Our DFT code, PBEsol relaxation in a fixed cell for the elastic constants, 2 runs (3 atoms, 12,096 k-points, 1 step): 4 to 5 s each on 4 vCPUs (AMD EPYC).", "Our DFT code, PBEsol relaxation in a fixed cell for the elastic constants, 2 runs (3 atoms, 12,096 k-points, 3 steps): 17 to 41 s each on 16 vCPUs (AMD EPYC).", "Together these used 16 vCPU-minutes."]}}